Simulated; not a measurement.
{"material": "amorphous Si₆₄N₃₆ at 2.630 g/cm³", "family": "covalent amorphous films", "design": {"base": "Si", "second": "N", "second_percent": 36, "third": null, "third_percent": 0, "fourth": null, "fourth_percent": 0, "packing": 98}, "nominal_atomic_percent": {"N": 36.0, "Si": 64.0}, "method": "Learned potentials (NEPs) cooled 6 melts of about 100 atoms (starting temperature 3200 to 3500 K) at 5.6 to 6.2 K/ps, at the design's density. Of several coolings of each, the amorphous one of lowest energy was annealed by the learned potential PET-MAD. The amorphous ones were 6 from NEP89. r²SCAN+rVV10 then relaxed each glass's atoms at 0 K. Springs hindered gas molecules from forming while it was hot, and where there is Si they also hinder any O from bonding to C or H. The density is an input. So fast a quench leaves far more dangling bonds than a real film has, and the composition may really crystallise or unmix. VASP then calculated the cells in r²SCAN+rVV10 at one k-point, without spin. A cell counts as relaxed if no force is over 0.15 eV/Å. A learned potential proposes how the ions follow a strain or a field, and directions in which it slides are pinned. That can leave one cell's modulus a fifth too high. The moduli are Voigt's averages, an upper bound. Neighbours are counted within 0.4 Å of the sum of their covalent radii but not across four-membered rings, and their means are over the atoms other than hydrogen. The mean bond length averages each kind of bond's median, and leaves out bonds to hydrogen. The formation energy is from the elements' crystals and molecules, whose runs had their own cutoff and k-meshes, with no correction. The electrons' responses are plain r²SCAN's. The spectrum is of independent electrons on a finer mesh, with the empty bands raised by HSE06's shift. The index is at 633 nm, from ε∞ in a finite field, with that spectrum's dispersion. A defect's absorption can pull a cell's index below √ε∞.", "check_against_measurements": {"summary": "Against measurements on deposited films, at their measured densities, this method's mean error, and its root-mean-square error in a change, were: Young's modulus 15% high and 31% (9 cases, and 4 with no value); index 31% high and 76% (10 cases, and 7 with no value); dielectric constant κ 4% low and 23% (13 cases, and 1 with no value). Over amorphous materials of all sorts, they were 1% high and 2% for 50 bond lengths, and 1% high and 13% for 53 coordination numbers. The index did no better than predicting no change. No formation energy or thermal conductivity was compared.", "properties": {"Young's modulus": {"bar": "missed, with an error in a change of 31%, against a bar of 22% and 143% for predicting no change", "least_change_taken_as_resolved": "37%"}, "dielectric constant κ": {"bar": "missed, with an error in a change of 23%, against a bar of 15% and 40% for predicting no change", "least_change_taken_as_resolved": "27%"}, "mean bond length": {"bar": "missed, with an error in a change of 2.7% among films, against a bar of 2% and 22% for predicting no change", "least_change_taken_as_resolved": "4%"}, "mean coordination number": {"bar": "missed, with an error in a change of 13% (15% among films), against a bar of 10% and 69% for predicting no change", "least_change_taken_as_resolved": "17%"}}, "failed": {"refractive index": "an error in a change of 76%, against a bar of 3.5% and 18% for predicting no change"}}, "density_g_per_cm3": {"mean": 2.63, "standard_error": 0.0, "cells": 6}, "youngs_modulus_gpa": {"mean": 170.484, "standard_error": 3.457, "cells": 6}, "refractive_index": {"mean": 3.251, "standard_error": 0.015, "cells": 2}, "static_dielectric_constant": {"mean": 12.631, "standard_error": 0.119, "cells": 2}, "mean_coordination": {"mean": 3.627, "standard_error": 0.007, "cells": 6}, "mean_bond_length_angstrom": {"mean": 2.001, "standard_error": 0.001, "cells": 6}, "formation_energy_ev_per_atom": {"mean": -0.519, "standard_error": 0.01, "cells": 6}, "pressure_gpa": {"mean": -1.645, "standard_error": 0.378, "cells": 6}, "reuss_lower_bound_on_youngs_modulus_gpa": 167.424, "neighbours": {"N": {"Si": {"number": 3.014, "median_distance_angstrom": 1.754}}, "Si": {"N": {"number": 1.695, "median_distance_angstrom": 1.754}, "Si": {"number": 2.276, "median_distance_angstrom": 2.37}}}, "notes_on_the_results": {"remarks": ["Cell 2 gave no response to a field. Its ε∞ was very uneven or far too large, as a level in the gap can make it, and is left out.", "Cell 4 gave no response to a field. Its ε∞ was very uneven or far too large, as a level in the gap can make it, and is left out.", "HSE06's highest filled and lowest empty levels at Γ, which may be a defect's, lie 0.81, 1.29, 0.90, 0.92 eV apart in the cells. It puts the six levels on each side of the gap 0.45 eV further apart, on average, than r²SCAN does.", "The cells' own indices are 3.267, 3.236.", "These cells' mean spectrum absorbs at the index's wavelength (α is about 100,000 cm⁻¹), so that figure is the real part."]}, "run_times": ["melt and quenches on learned NEPs in LAMMPS, and an anneal on PET-MAD-S 1.6, 6 runs (100 atoms): 5,206 to 5,975 s each on 4 vCPUs (AMD EPYC).", "r²SCAN+rVV10 relaxation in VASP, 6 runs (100 atoms): 214 to 528 s each on 16 vCPUs (AMD EPYC, Intel Xeon).", "r²SCAN response to a field in VASP, 4 runs (100 atoms): 847 to 1,585 s each on 16 vCPUs (AMD EPYC, Intel Xeon).", "r²SCAN+rVV10 force constants in VASP, 4 runs (100 atoms): 647 to 889 s each on 16 vCPUs (AMD EPYC, Intel Xeon).", "r²SCAN+rVV10 elastic constants in VASP, 6 runs (100 atoms): 549 to 862 s each on 16 vCPUs (AMD EPYC, Intel Xeon).", "HSE06 levels in VASP, 4 runs (100 atoms): 98 to 390 s each on 16 vCPUs (AMD EPYC, Intel Xeon).", "r²SCAN optical spectrum in VASP, 4 runs (100 atoms): 233 to 512 s each on 16 vCPUs (AMD EPYC)."]}